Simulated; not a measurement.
{"formula": "KPb2Cl5", "space_group": "P2_1/c", "property": "the elastic constants, and the bulk, shear and Young's moduli", "method": {"name": "small strains, starting from the crystal as relaxed in vdW-DF3-opt2", "program": "VASP 6.6.1", "run_in": "vdW-DF3-opt2", "as_run": ["VASP strained the relaxed crystal, in vdW-DF3-opt2."], "in_general": "The cell is strained slightly along each independent direction, its atoms are relaxed, and the elastic constants are read from the stresses, in the ground state's own method and magnetic order. The moduli are Hill's means for a dense polycrystal at 0 K. They say how a perfect crystal gives at first, and nothing of when it yields or breaks. Our DFT code, VASP or ABINIT gives the forces and stresses, and our own scripts fit the constants to them. Outside our DFT code they also relax the atoms, and they correct VASP's stress for its cutoff."}, "notes": ["VASP strained the relaxed crystal, in vdW-DF3-opt2."], "values": {"bulk_modulus_in_GPa": 28, "shear_modulus_in_GPa": 13, "Young's_modulus_in_GPa": 33}, "structure": {"cell": {"a": 8.804, "b": 7.876, "c": 12.441, "beta": 90.03}, "sites": [["K", "4e", 0.0085, 0.0507, 0.3298], ["Pb", "4e", 0.245, 0.5688, 0.4932], ["Pb", "4e", 0.5054, 0.0157, 0.3244], ["Cl", "4e", 0.0422, 0.1793, 0.0857], ["Cl", "4e", 0.2632, 0.6893, 0.7217], ["Cl", "4e", 0.2708, 0.1581, 0.8114], ["Cl", "4e", 0.2739, 0.5387, 0.9986], ["Cl", "4e", 0.4576, 0.1674, 0.0982]], "relaxed_in": "vdW-DF3-opt2", "starting_structure": "a measured one from the Crystallography Open Database"}, "notes_on_the_results": {"notes": ["Elastic constants in GPa (atoms relaxed under strains of about 1%, x along a and y in the plane of a and b): C₁₁ = 47.1, C₁₂ = 23.1, C₁₃ = 23.1, C₂₂ = 40.9, C₂₃ = 17.3, C₃₃ = 39.2, C₄₄ = 13.0, C₅₅ = 13.3, C₆₆ = 16.9, C₁₅ = 0.7, C₂₅ = −0.2, C₃₅ = 0.0, C₄₆ = 0.1.", "A polycrystal, by Hill's mean: bulk modulus 27.9 GPa, shear modulus 12.6 GPa, Young's modulus 33.0 GPa, Poisson's ratio 0.30."]}, "run_times": {"this_calculation": ["The learned potential PET-OMat, finite-difference Hessian to precondition DFT's relaxation, 9 runs (32 atoms): 15 to 23 s each on 4 vCPUs (AMD EPYC), summing to 3.0 min.", "VASP, vdW-DF3-opt2 relaxation in a fixed cell for the elastic constants, 9 runs (32 atoms, 24 k-points): from 7.6 min (2 steps) to 23 min (5 steps) on 32 vCPUs, summing to 2.0 h.", "Together these used 64 vCPU-hours."]}}